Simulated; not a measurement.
{"property": "migration barrier of a dopant or an impurity", "host": "GaP", "host_structure": "zinc-blende", "guest": "F", "defect": "interstitial F", "charge": -1, "unpaired_electrons": 0, "choice_of_charge": "A rough first look in r²SCAN tried the charges +1 and −1. This one was taken as the lowest of those over part of the gap. It needn't be the stable one at a given Fermi level.", "definition": "The highest point of the lowest path that was found on which the guest can travel without end in at least one direction, counted from the defect's lowest form (a form is a relaxed local minimum), at a fixed charge and spin. As for diffusion in equilibrium, the path needn't pass through that form, though a guest that starts there has to get out of it first. The guest may take a host atom's site while that atom stays beside it (within 3.3 Å for the lowest form, unless the path has a lower one, and about 4.7 Å on the way, or 0.3 Å more in the larger cell). It leaves out the energy to form the defect, and any trapping at others.", "method": "Plane-wave PAW DFT in our DFT code, on the host's r²SCAN lattice, with the supercell fixed and all atoms free. Forms were relaxed from many starts and joined by climbing-image elastic bands, in r²SCAN at 420 eV, in 64 sites with 2×2×2 k-points. The search then went on from its low forms and hops in 216 sites with one mean-value k-point. In all it took 38 relaxations and 10 bands in r²SCAN. r²SCAN's barrier is from single points on the deciding structures, at 520 eV with 2×2×2 k-points. HSE06's adds to each of those the change from r²SCAN to HSE06 in the 64-site cell, where both relaxed the forms and the bands. HSE06 had no search of its own. The barrier has no spin polarisation. Single points at 420 eV, with the searches' k-points, then tested the lowest form and the highest saddle against r²SCAN's triplet and, if that lay under 2.5 eV above, against a start with opposite spins. Warnings about magnetism can come from those. A charged cell has a uniform background, and no correction, which would nearly cancel in a barrier. There is no zero-point, thermal, spin–orbit or added dispersion term.", "known_errors": "Against measured barriers of interstitials, r²SCAN missed 13 in covalent semiconductors, mostly silicon, by 0.11 eV on average (at worst 0.75 too low); 5 of H, Li and He in TiO₂, SnO₂ and In₂O₃ by 0.42 eV on average (at worst 1.15 too low); and 10 loosely measured ones, most in nitrides, by 0.43 eV on average (at worst 1.15 too low). HSE06 did about as well. None was of a halogen or in HfO₂, ZrO₂ or Al₂O₃, and a measured barrier can include trapping or be along a harder direction. The search can miss a lower form or path. A second one, with other random starts and twice the effort, moved 3 of 97 barriers by over 0.1 eV. VASP, on the same structures, came within 0.02 eV of 18 r²SCAN barriers of closed-shell defects in hosts with a gap, on average, and 0.11 at worst.", "migration_barrier_eV": {"r2SCAN": 1.11, "HSE06": 1.09}, "r2SCAN_barrier_is_for_travel": "in all three dimensions", "directions": {"about": "These are r²SCAN's as relaxed, and those by extent count from form A. Directions and planes are in the conventional cell, and stand for their equivalents, which together may span more dimensions than one path does. All but the lowest had a lighter search, and so are upper bounds.", "r2SCAN_barriers_by_extent_of_travel_eV": {"in all three dimensions": 1.11}}, "path": {"about": "Structures and energies here are r²SCAN's as relaxed, before the final single points, and energies count from form A. A letter stands for all of a form's copies by symmetry, and a hop may be taken either way. Up to five of the lowest forms are listed, with those on the path. Other atoms than those named may lie well off their sites.", "forms": {"A": {"r2SCAN_energy_eV": 0.0, "is": "F between the sites. Nearest to the guest are 4 Ga at 2.25 to 2.27 Å and 6 P at 2.80 to 2.81 Å."}, "B": {"r2SCAN_energy_eV": 0.98, "is": "F between the sites. Nearest to the guest are 4 P at 2.45 to 2.46 Å and 6 Ga at 2.67 to 2.70 Å."}}, "hops": [{"hop": 1, "between": ["B", "A"], "largest_moves": "F by 2.4 Å", "r2SCAN_energies_along_it_eV": [0.98, 1.11, 0.96, 0.57, 0.12, 0.0], "is_the_highest": true}], "a_sequence_of_hops_that_repeats": [1, 1], "at_the_highest_saddle": "Nearest to the guest are 3 Ga at 2.28 to 2.30 Å and 3 P at 2.43 Å."}, "r2SCAN_as_relaxed_by_sites_in_the_supercell_eV": {"64": 1.14, "216": 1.11, "64, for the larger cell's form and saddle": 1.14}, "structures": {"about": "The cells are the host's r²SCAN ones. The atoms are those within 4.5 Å of the guest, in Å from it, as r²SCAN relaxed them. The saddle needn't lie beside the lowest form.", "space_group": "F-43m (216)", "conventional_cell_ang": [[5.451, 0.0, 0.0], [0.0, 5.451, 0.0], [0.0, 0.0, 5.451]], "supercell_ang": [[0.0, -16.353, 0.0], [-16.353, 0.0, 0.0], [0.0, 0.0, -16.353]], "lowest_form": ["F 0.00 0.00 0.00", "Ga 1.30 -1.30 1.30", "Ga 1.30 1.31 -1.31", "Ga -1.31 1.31 1.30", "Ga -1.31 -1.31 -1.31", "P 2.80 0.00 0.00", "P -0.01 0.00 2.80", "P -0.01 -2.80 0.00", "P 0.00 2.80 0.00", "P 0.00 0.00 -2.81", "P -2.81 0.00 0.00"], "highest_saddle": ["F 0.00 0.00 0.00", "Ga 0.42 -0.42 2.20", "Ga 0.42 2.21 -0.43", "Ga -2.22 -0.42 -0.43", "P 1.93 1.05 1.04", "P -1.05 -1.93 1.04", "P -1.05 1.05 -1.93", "P 1.73 -1.73 -1.74", "Ga 3.14 -0.37 -0.38", "Ga 0.37 -3.14 -0.38", "Ga 0.37 -0.37 -3.14", "P -0.93 0.93 3.63", "P -0.93 3.64 0.92", "P -3.64 0.93 0.92", "Ga -2.30 2.30 2.29", "P 1.77 -1.78 3.65", "P 1.78 3.66 -1.78", "P -3.66 -1.78 -1.78"]}, "warnings_in_any_run_including_those_set_aside": {"cutoff_below_recommended": "The cutoff of 420 eV is below the recommended 500 eV.", "neb_end_point": "The first end point is at least 0.983 eV higher than another geometry on the same side of the energy maximum, so the barrier from this end point is underestimated.", "lost_moment": "An atom or the cell lost its initial magnetic moment."}, "run_times": ["a first look at one charge, with several r²SCAN relaxations side by side, in our DFT code (65 atoms): 390 s on 16 vCPUs (AMD EPYC).", "a stretch of the search, which is many r²SCAN relaxations and elastic bands, in our DFT code, 2 runs (65 to 217 atoms): 1,806 to 2,126 s each on 16 vCPUs (AMD EPYC).", "r²SCAN single point, in our DFT code, 2 runs (65 atoms): 45 to 46 s each on 16 vCPUs (AMD EPYC).", "r²SCAN single point, at the higher cutoff and on the finer mesh, in our DFT code, 2 runs (217 atoms): 288 to 374 s each on 16 vCPUs (AMD EPYC).", "relaxations in r²SCAN and then in HSE06, in our DFT code (65 atoms): 181 s on 16 vCPUs (AMD EPYC).", "elastic bands in r²SCAN and then in HSE06, with their ends' relaxations, in our DFT code (65 atoms): 536 s on 16 vCPUs (AMD EPYC).", "HSE06 single point, in our DFT code (65 atoms): 134 s on 16 vCPUs (AMD EPYC).", "r²SCAN single points that test a closed shell against spin-polarised states, in our DFT code (217 atoms): 649 s on 16 vCPUs (AMD EPYC).", "r²SCAN and HSE06 single points that test a closed shell against spin-polarised states, in our DFT code, 2 runs (65 atoms): 799 to 814 s each on 16 vCPUs (AMD EPYC)."]}